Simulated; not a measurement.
{"formula": "Rb2CeMnO4", "space_group": "P2/m", "property": "altermagnetism and spin splitting", "method": {"name": "r²SCAN+U (U = 1 eV on Ce and 1.7 eV on Mn)", "program": "dft", "known_error": "Its classing of a given order agreed with a second analysis for all 137 antiferromagnets in our tests, so it is as sure as the calculated order and structure."}, "notes": ["The remaining notes are on the crystal's structure and ground state.", "In our tests on oxides of divalent Mn or Ni, the gap in r²SCAN with a U was mostly too narrow, by up to 1.8 eV.", "r²SCAN+U can choose the wrong magnetic order, or give one to a crystal that really has none."], "structure": {"cell": {"a": 5.789, "b": 3.55, "c": 6.755, "beta": 106.96}, "sites": [["Rb", "1a", 0, 0, 0], ["Rb", "1e", 0.5, 0.5, 0], ["Ce", "1f", 0, 0.5, 0.5], ["Mn", "1g", 0.5, 0, 0.5], ["O", "2m", 0.2257, 0, 0.6789], ["O", "2n", 0.2653, 0.5, 0.3242]], "relaxed_in": "r²SCAN+U (U = 1 eV on Ce and 1.7 eV on Mn)", "starting_structure": "a calculated one from the Alexandria database"}, "values": {"is_altermagnet": false, "largest_spin_moment_within_a_sphere_μB": 4.31}, "ground_state": {"method": "r²SCAN+U", "program": "dft", "energy_above_hull_meV_per_atom": 57, "magnetic_order": "antiferromagnetic"}, "notes_on_the_results": {"notes": ["In the calculated order, spins are parallel out to 3.55 Å, and opposed in all of the Mn–Mn pairs at 5.79 Å and in all at 6.76 Å. The real crystal's pattern can be another.", "It isn't an altermagnet, since a translation takes one spin's atoms to the other's, which makes the two spins' bands the same at every k-point. None of the orders that were searched is one."]}}